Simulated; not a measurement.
{"formula": "Sc3Ni2Al4", "space_group": "P-6", "property": "electric field gradients and quadrupole couplings", "method": {"name": "r²SCAN", "program": "our DFT code", "known_error": "In our tests on 74 crystals, 83 quadrupole couplings of various elements lay typically 10% from the measured ones, and within 25% four times in five, though small ones can be far off."}, "notes": ["The gradients are for atoms at rest. Vzz is the tensor's principal value of largest size. A coupling is the size of eQVzz/h, for the isotope's tabulated quadrupole moment Q (Stone, IAEA, INDC(NDS)-0833, 2021). A site's number counts its element's sites in the structure's order."], "caution": "Some of these results are doubtful; see the notes after them.", "values": {"sites": {"Sc": {"Vzz_1e21_V_per_m2": 1.04, "asymmetry": 0.01, "isotope": "45Sc", "quadrupole_coupling_size_MHz": 5.53, "highest_NQR_line_MHz": 1.18}, "Ni1": {"Vzz_1e21_V_per_m2": 4.34, "asymmetry": 0.0, "isotope": "61Ni", "quadrupole_coupling_size_MHz": 17.0, "highest_NQR_line_MHz": 8.5}, "Ni2": {"Vzz_1e21_V_per_m2": 5.74, "asymmetry": 0.0, "isotope": "61Ni", "quadrupole_coupling_size_MHz": 22.5, "highest_NQR_line_MHz": 11.2}, "Al1": {"Vzz_1e21_V_per_m2": 1.87, "asymmetry": 0.0, "Vzz_axis": "along c", "isotope": "27Al", "quadrupole_coupling_size_MHz": 6.64, "highest_NQR_line_MHz": 1.99}, "Al2": {"Vzz_1e21_V_per_m2": -0.75, "asymmetry": 0.13, "Vzz_axis": "at right angles to c", "isotope": "27Al", "quadrupole_coupling_size_MHz": 2.65, "highest_NQR_line_MHz": 0.792}}}, "structure": {"cell": {"a": 7.101, "c": 3.412}, "sites": [["Sc", "3j", 0.0274, 0.4161, 0], ["Ni", "1a", 0, 0, 0], ["Ni", "1d", "1/3", "2/3", 0.5], ["Al", "1f", "2/3", "1/3", 0.5], ["Al", "3k", 0.2482, 0.2454, 0.5]], "relaxed_in": "r²SCAN", "starting_structure": "a calculated one, made by putting other elements into a structure from the Materials Project or the Crystallography Open Database and relaxing it with the learned potential PET-OMat"}, "ground_state": {"method": "r²SCAN", "program": "our DFT code", "energy_above_hull_meV_per_atom": 12, "magnetic_order": "none"}, "notes_on_the_results": {"notes": ["By Löwdin's projections, Al1's p orbital along the axis of Vzz holds 0.83 electrons, and the two across it 0.87 each on average; Al2's p orbital along the axis of Vzz holds 0.90 electrons, and the two across it 0.82 each on average. These counts move charge from anions to cations, so they compare only between sites with like neighbours, and to about 0.03 electron. In our tests an imbalance of under 0.2 electron followed the gradient poorly.", "The gradient at Ni1 and Ni2 is less sure than the known error says. In our repeats of gradients over 0.3 × 10²¹ V/m² that passed our other checks, our DFT code's and VASP's sizes differed by over a quarter at 17 of 48 sites of Ni and 12 of 44 of Ir, against 4% of all others.", "At Sc, Ni1 and Ni2, a coarser mesh of k-points may change the gradient by up to a quarter, or by 0.04 × 10²¹ V/m² where it is small."]}, "run_times": {"this_property": ["Our DFT code, r²SCAN single point with electric field gradients, 2 runs (9 atoms): 17 s (1,539 k-points) and 28 s (3,456 k-points) on 16 vCPUs (AMD EPYC).", "Our DFT code, r²SCAN single point (9 atoms, 735 k-points): 29 s on 4 vCPUs (AMD EPYC).", "Together these used 14 vCPU-minutes."]}}